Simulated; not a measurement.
{"formula": "HfW2O8", "space_group": "P2_13", "property": "point defect", "of": {"defect": "Cl on O's site", "site": ["O", "4a", 0.4834, 0.4834, 0.4834]}, "method": {"name": "r²SCAN supercell at one k-point, searched from several starting structures in PBEsol, relaxed in VASP, given its energies by single points in our DFT code, corrected for its size, and set against HSE06's band edges", "program": "VASP 6.6.1 for the supercells' structures, with our DFT code for their energies, our DFT code for the band edges and the permittivity, and pydefect 0.10.1 for the correction", "known_error": "Twenty donors' levels were 0.15 eV from measured ones on average, but the seven deeper than 0.1 eV were 0.4 off and the worst 1.4; formation energies were 0.5 eV off for Schottky and Frenkel pairs, nearly all in halides, and a like calculation of neutral oxygen vacancies was 0.8 eV off. All those tests but the oxygen vacancies' had VASP's energies for the supercells, and not our DFT code's. The cells weren't relaxed again in our DFT code, which would usually change the energies only slightly. A capture's relaxation and emission peak are more sensitive to that."}, "notes": ["Each charge's spin was chosen at a k-point that splits degenerate levels, and in PBEsol unless another came close there, so a higher one may be the true one. Only the nearest neighbours are listed, so longer bonds may be left out. In such a compound of W, HSE06's gap may be too wide as well as too narrow, and the levels' depths err with it. The edges' error also passes into the formation energies of charged states, and of those with a shallow or localised carrier.", "The remaining notes are on the crystal's structure and ground state.", "In a wide-gap oxide of Ti, V, Nb, Ta, Mo or W, the gap in r²SCAN is typically 0 to 15% below the measured edge of absorption, by our tests."], "caution": "Some of these results are doubtful; see the notes after them.", "structure": {"cell": {"a": 9.171}, "sites": [["Hf", "4a", 0.2515, 0.2515, 0.2515], ["W", "4a", 0.5913, 0.5913, 0.5913], ["W", "4a", 0.8509, 0.8509, 0.8509], ["O", "4a", 0.4834, 0.4834, 0.4834], ["O", "4a", 0.7418, 0.7418, 0.7418], ["O", "12b", 0.038, 0.8069, 0.8178], ["O", "12b", 0.0446, 0.3028, 0.188]], "relaxed_in": "r²SCAN", "starting_structure": "a calculated one from the Materials Project"}, "values": {"host_band_gap_eV": 5.44, "stable_charges": [1, 0], "further_charges_may_be_stable": true, "transition_levels": [{"charges": "+1/0", "above_valence_band_eV": 3.98, "below_conduction_band_eV": 1.46}], "formation_energy_with_fermi_level_at_valence_band_top_eV": {"+1": -2.91, "0": 1.07}, "formation_energy_with_fermi_level_in_mid_gap_eV": -0.19, "growth_for_these_energies": {"favours_the_defect": "most", "chemical_potentials_from_elements_at_0_K_eV": {"Cl": -1.2, "O": -2.29}, "in_equilibrium_with": ["the phases into which the crystal would decompose, in its place", "Cl₂ gas at 1000 K and 1 bar", "solid WO₃ from the Materials Project", "solid W₉O₂₆ (structure by analogy)"]}, "unpaired_electrons": {"+1": 0, "0": 1}, "capture_of_a_carrier": {"charge_before": 0, "captures": "hole", "zero_phonon_line_eV": 3.98, "relaxation_energy_eV": 0.83, "mean_phonon_energy_meV": 97, "huang_rhys_factor": 8.5, "classical_barrier_to_nonradiative_capture_eV": 3.0, "emission_peak_if_radiative_eV": 3.15, "emission_width_at_300_K_eV": 0.68}}, "ground_state": {"method": "r²SCAN", "program": "our DFT code", "energy_above_hull_meV_per_atom": 40, "magnetic_order": "none"}, "notes_on_the_results": {"notes": ["Charges from +1 to −1 were calculated, in a supercell of 88 atoms whose images lie 13.0 Å apart. There, at one mean-value k-point, away from Γ, VASP relaxed 13 defect structures with PBEsol, and then, with r²SCAN, the best at each charge that the defect held. A relaxation stops, often at its first step in the second functional, once it is predicted to gain under 4 meV more in the first or 8 meV in the second, and that gain is counted. One that runs out of steps may have up to 50 meV left. The size correction (after Kumagai and Oba) uses a static permittivity of 10.3. Of three sites it is on the one that is lowest at a charge of +1, by 0.68 and 0.99 eV in PBEsol. Its other charges were started only there, and on another site its levels may differ. Of the four sites that O has, only three were calculated.", "Aligned by the mean electrostatic potential, HSE06's valence-band top lies 0.69 eV below r²SCAN's, and its conduction-band bottom 0.42 eV above r²SCAN's, whose gap is 4.33 eV with the supercell's settings. These values leave out spin–orbit coupling, which narrows the ground state's gap by 0.07 eV. Unless it is said below, a deep level stays put while those edges move, so its depth changes by that edge's shift.", "The formation energies and levels are from single points in our DFT code with r²SCAN, at the same k-point, on the structures that VASP relaxed: the perfect cell's and the defect's at charges of +1, 0 and −1. The elements' energies are our DFT code's too, as the chemical potentials are. The structures, the spins, the orbitals that decide which states count and the relaxation that follows a capture are VASP's. So are r²SCAN's own gap and band edges above, and the energy by which the perfect crystal traps a carrier, which therefore compares only roughly with the energies here.", "It isn't clear whether one of its orbitals shifts with a band edge from r²SCAN to HSE06, which leaves its acceptor level (between 4.63 and 5.44 eV above the valence-band top) unsettled.", "At a charge of +1, it has 1 W at 2.28 Å, where O had 1 W at 1.71 Å. At a charge of 0, with one unpaired electron and 70% of the atoms' spin on one W, it has 1 W at 2.32 Å, where O had 1 W at 1.71 Å. At a charge of −1, with two unpaired electrons and 56% of the atoms' spin on one W, it has 1 W at 2.37 Å, where O had 1 W at 1.71 Å.", "These energies put the crystal 40 meV per atom above its competing phases of other formulas, so it is taken as level with them, which narrows the chemical potentials' range or fixes them.", "At a charge of 0 the defect can capture a hole from the valence-band top, which frees 3.98 eV. The atoms then move, by 2.1 amu^½ Å in mass-weighted distance, and give 0.83 eV to phonons, so the emission peaks at 3.15 eV. Of that relaxation, 0.31 eV is the correction for the cell's size, mostly for the ions' polarisation beyond it. The motion and its forces are only those within the cell. By the forces that set off that motion, the phonons' mean energy is 97 meV, and so the Huang–Rhys factor is 8.5. That makes the band 0.67 eV wide at half its height in the cold, and 0.68 eV at 300 K. The two states' parabolas cross 3.0 eV up, which is the classical barrier to capture without light. Any error in HSE06's gap passes into these energies. Stiff modes rule the phonons' mean energy, so the Huang–Rhys factor is a lower bound. The hole is taken from its band's edge, though by this method it first traps itself in this crystal, by 1.05 eV, which would lower the zero-phonon line by as much. In our tests in GaN, this method's emission peaks were 0.15 to 0.9 eV too low.", "At a charge of −1, but for the move of the conduction-band bottom to HSE06's, electrons are bound hardly more deeply than in the perfect crystal, if at all, and may lie on the host. So that charge isn't counted. Whether a charge more negative than 0 is stable isn't known, since that turns on an energy that this method can't give.", "These numbers aren't settled, and are only for information. With the Fermi level at the valence-band top, the formation energy came out at 5.70 eV at a charge of −1. Counted from the valence-band top, the runs put the level (0/−1) at 4.63 eV.", "Cl₂ and O₂ are taken as no richer than at 1000 K and 1 bar, and all else is at 0 K. With the Fermi level less than 2.91 eV above the valence-band top its energy is below zero, so it would form until it had pushed the Fermi level back. The supercell's shape and volume were held, and the strain around this Cl reaches its images, so the formation energies may be too high or too low."]}, "run_times": {"this_property": ["Our DFT code, HSE06 single point with band energies (44 atoms, 2×2×2 k-mesh, bands at 1 k-point): 3.5 min on 16 vCPUs (AMD EPYC).", "Our DFT code, r²SCAN single point with band energies (44 atoms, 32 k-points, bands at 4 k-points): 16 s on 16 vCPUs (AMD EPYC).", "Our DFT code, r²SCAN DFPT Γ-point phonons, permittivity and Born charges with their ground state (44 atoms, 3×3×3 k-mesh, further k-points of its own for the field's response): 4.9 min on 16 vCPUs (AMD EPYC).", "pydefect, finite-size charge corrections, 15 runs: 2 to 3 s each on 4 vCPUs (AMD EPYC), summing to 34 s.", "Our DFT code, r²SCAN single point, 4 runs (88 atoms, 1 k-point): from 40 s (charged cell) to 4.5 min (spin-polarised, charged cell) on 4 vCPUs (Intel Xeon), summing to 7.8 min.", "Its runs, timed or not, include those on the perfect crystal, and any on an element, but not those behind its hull of competing phases."]}}